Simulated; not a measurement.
{"formula": "NH6AsO4", "space_group": "I-42d", "property": "relaxed structure and ground state", "method": {"name": "vdW-DF3-opt2", "program": "VASP 6.6.1", "in_general": "The crystal is relaxed with density functional theory in VASP, a plane-wave PAW code, using vdW-DF3-opt2, a nonlocal van der Waals functional, with spin. DFT starts from a learned potential's guess (PET-MAD or PET-OMat) where that lies near the starting structure, and from the starting structure too where the guess goes far. A few collinear magnetic orders are tried wherever a moment survives, and the relaxation keeps the starting symmetry unless such an order lowers it. All this is at 0 K, for perfectly ordered crystals, without zero-point energy, spin–orbit coupling or a Hubbard U. VASP gives the energies, forces and stresses, and our own optimiser moves the atoms and the cell, with the stress corrected for the finite cutoff.", "caveats": ["In the real crystal, the H of each of the shortest hydrogen bonds lies in one of two places at random. Here it lies midway between them."]}, "values": {"volume_Å3_per_atom": 9.35, "density_g_per_cm3": 2.35, "formation_energy_eV_per_atom": -0.938, "band_gap_eV": 4.24, "least_direct_gap_eV": 4.31, "magnetic_order": "none"}, "structure": {"cell": {"a": 7.608, "c": 7.752}, "sites": [["N", "4a", 0, 0, 0], ["H", "8d", 0.3431, 0.25, 0.125], ["H", "16e", 0.019, 0.6117, 0.3256], ["As", "4b", 0, 0, 0.5], ["O", "16e", 0.0907, 0.6623, 0.8733]], "relaxed_in": "vdW-DF3-opt2", "starting_structure": "a calculated one from the Materials Project", "before_relaxation": {"space_group": "I-42d", "cell": {"a": 7.633, "c": 8.01}, "sites": [["N", "4a", 0, 0, 0], ["H", "8d", 0.3428, 0.25, 0.125], ["H", "16e", 0.0155, 0.6114, 0.323], ["As", "4b", 0, 0, 0.5], ["O", "16e", 0.0913, 0.6644, 0.8693]]}}, "notes_on_the_results": {"notes": ["Relaxed NH₆AsO₄: space group I-42d, 24 atoms in the primitive cell, 9.35 Å³ per atom, 2.35 g/cm³", "Neighbours: N has 4 H at 1.04 Å. H1 has 2 O at 1.21 Å (176° apart). H2 has 1 N at 1.04 Å, and faces 1 O at 1.85 Å (N–H···O 157°). As has 4 O at 1.71 Å [AsO₄ tetrahedron]. O has 1 H at 1.21 Å and 1 As at 1.71 Å.", "Formation energy: −0.938 eV per atom, from N₂ molecules, H₂ molecules, grey As (space group R-3m) and O₂ molecules.", "Magnetism: no moments survive from a start with parallel spins.", "Band gap (vdW-DF3-opt2): 4.24 eV, indirect, from a point near k = (0.4, 0.4, 0) to Γ. The least direct gap is 4.31 eV, at Γ. Here k is in the reciprocal axes of the conventional cell."]}, "run_times": {"this_calculation": ["VASP, vdW-DF3-opt2 single point (24 atoms, 3×3×3 k-mesh, spin-polarised, light settings): 32 s on 32 vCPUs (Intel Xeon).", "The learned potential PET-OMat, finite-difference Hessian to precondition DFT's relaxation, 2 runs (24 atoms): 7 to 11 s each on 4 vCPUs.", "VASP, vdW-DF3-opt2 relaxation, 2 runs (24 atoms): 67 s (3×3×3 k-mesh, 4 steps) and 2.3 min (5×5×5 k-mesh, 3 steps) on 32 vCPUs.", "VASP, vdW-DF3-opt2 single point with band energies (24 atoms, 45 k-points, bands at 51 k-points): 66 s on 32 vCPUs (Intel Xeon).", "Together these used 2.7 vCPU-hours."]}}